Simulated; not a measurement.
{"fragment": "CH2", "formula": "CH2", "face": "γ-TiAl(110)", "about": "Part of a network of reactions for the thermal atomic layer deposition of TiAl on itself. The slab was cut from the crystal at rev-vdW-DF2's lattice (a = 2.808, c = 4.064 Å), and is 8.4 Å thick, with its lowest 57% of atoms held and Al outermost. Its indices are those of the usual four-atom cell, whose a is √2 times that one. In rev-vdW-DF2 it had the lowest surface energy, by only 1 to 3%, of 8 endings of 5 low-index faces that aren't polar, each in its smallest cell, at chemical potentials midway between those of the film's equilibria with its two neighbouring solids. In rev-vdW-DF2's tests of this slab with Cl, CO and an adatom, a finer k-mesh than the energies' moved an energy of adsorption by up to 0.02 eV (1.3%), a wider cell (where the site was the same) by 0.02 eV (1.4%), and more held layers by 0.09 eV (6.0%), where the percentages are of those energies' mean size. The film is taken to be this form of the crystal, though it may grow in another, or be amorphous. The clean slab has no moment in rev-vdW-DF2, but r²SCAN+rVV10 has a magnetic state that is 5 meV an atom lower, which isn't used.", "method": "Plane-wave PAW DFT. rev-vdW-DF2 made the structures and vibrations, from starts that learned potentials proposed, and r²SCAN+rVV10, optB88-vdW and RPBE are single points on those structures. optB88-vdW is close kin to rev-vdW-DF2, so their agreement shows little, and RPBE has no dispersion, so it binds large fragments too weakly. A star marks what is adsorbed. Each fragment is alone in its cell on a clean face, where a film that grows is crowded and rough. Energies are electronic, with no zero-point energy unless they say so. The slab is Al48Ti36, with its lowest 48 atoms held, in a cell of 1.37 nm² by 22.5 Å, with a dipole correction. Its k-mesh is 2×2 shifted for structures and 3×3 for energies, which are extrapolated from a Gaussian smearing of 0.2 eV. Each energy had a search for lower electronic states. rev-vdW-DF2's also tested for a magnet, and the other methods have spin only where it found one. Free molecules and solids were relaxed in rev-vdW-DF2 too, in cells and meshes of their own, and each method has one cutoff for them and the slab. Atoms count as bonded within 1.22 times the sum of their covalent radii plus 0.1 Å, and hollows of different stacking aren't told apart. Wavenumbers are with the slab held still, so by the reduced mass the stretch of a bond to one of its atoms is too low, by up to about half where that atom is much the lighter.", "search": "The learned potential PET-MAD relaxed 32 starts, which were made by docking it at random sites. It then tried 16 changes to the lowest. Another learned potential relaxed 96 more starts. DFT relaxed 4 of the proposed structures.", "known_errors": ["Against 9 binding energies of H, O and small molecules on Ru, Rh and Ir, derived from measurements, the mean absolute error was 0.33 eV (29% of the mean size) in rev-vdW-DF2, 0.49 (43%) in r²SCAN+rVV10, 0.33 (29%) in optB88-vdW and 0.29 (25%) in RPBE. In rev-vdW-DF2, all of them were too strong. RPBE's error is mostly that of NH₃ and two alkanes, which it binds too weakly or not at all. In rev-vdW-DF2, 7 differences between them of over 0.2 eV (0.61 on average) were 25% off, and 100% had the right sign. So rev-vdW-DF2 missed our pass mark (0.2 eV and 25%, with differences under 50% off and 85% right in sign). Trends between faces are barely tested. No measured case had a halogen, a precursor or a large ligand, or was on Mo or a compound.", "A random 75 early fragments were searched again, about three times as hard and from another seed. In rev-vdW-DF2 that found a state over 0.1 eV lower (3% of a mean formation energy) in 6 of them, by at most 0.8 eV. The larger ones among them had had about 50 to 65 starts on PET-MAD, where later ones have 112."], "formation_energy_eV": {"reaction": "CH4(g) → CH2* + H2(g)", "rev-vdW-DF2": 0.49, "r²SCAN+rVV10": 0.53, "optB88-vdW": 0.51, "RPBE": 1.02, "range": "0.53 eV, 83% of their mean size (0.04 eV without RPBE)", "signs": "agree"}, "in_rev-vdW-DF2": {"bonded": "C to 2 Al and 2 Ti; H to 1 Ti", "bonds_to_the_slab_Å": {"C1–Al(s)": [2.17, 2.17], "C1–Ti(s)": [2.27, 2.28], "H3–Ti(s)": [2.05]}, "own_bonds_Å": {"C1–H2": 1.1, "C1–H3": 1.14}, "bader_charge_e": -1.48, "bader_charges_e": {"C1": -1.49, "H2": 0.05, "H3": -0.04}, "work_function_eV": {"clean": 4.29, "with_it": 4.13}, "d_band_centre_of_the_bonded_atoms_when_clean_eV": 1.13, "largest_move_of_a_slab_atom_Å": 0.12, "wavenumbers_cm-1": "277 384 402 513 641 736 1397 2484 2977", "poses_and_their_eV_above_it_on_the_structures_mesh": [["C to 2 Al and 2 Ti; H to 1 Ti", 0.0], ["C to 2 Al and 2 Ti", 0.05], ["C to 2 Al", 0.49], ["C to 2 Al and 1 Ti", 0.52]], "structure_Å": "C1 0.00 0.00 0.51; H2 0.00 0.42 1.53; H3 0.00 -1.12 0.74; Ti(s) 0.00 -1.37 -1.30; Ti(s) 0.00 1.40 -1.30; Al(s) 2.12 0.07 0.07; Al(s) -2.12 0.08 0.07"}, "run_times": ["a search for a fragment's poses with the learned potential PET-MAD (87 atoms): 105 s on 16 vCPUs (AMD EPYC).", "relaxations with a learned potential, and not DFT (87 atoms): 10 s on one shared H100.", "rev-vdW-DF2 relaxation of a slab, 5 runs (84 to 87 atoms): 24 to 93 s each on 16 vCPUs (AMD EPYC, Intel Xeon).", "rev-vdW-DF2 single point on a slab, with a search for lower electronic states, 3 runs (84 to 87 atoms): 16 to 298 s each on 16 vCPUs (AMD EPYC).", "r²SCAN+rVV10 single point on a slab, with a search for lower electronic states, 2 runs (84 to 87 atoms): 80 to 179 s each on 16 vCPUs (AMD EPYC, Intel Xeon).", "optB88-vdW single point on a slab, with a search for lower electronic states, 2 runs (84 to 87 atoms): 35 to 60 s each on 16 vCPUs (AMD EPYC, Intel Xeon).", "RPBE single point on a slab, with a search for lower electronic states, 2 runs (84 to 87 atoms): 23 to 58 s each on 16 vCPUs (AMD EPYC, Intel Xeon).", "rev-vdW-DF2 force constants of an adsorbate by finite differences in the DFT code (87 atoms): 671 s on 16 vCPUs (Intel Xeon)."]}